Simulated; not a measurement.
{"formula": "FeNiGe", "space_group": "P6_3/mmc", "property": "relaxed structure and formation energy", "method": {"name": "r²SCAN", "program": "dft", "known_error": "On magnetic metals in our tests, it missed measured formation enthalpies by 0.08 eV per atom and volumes by 2% on average. Its competing phases and elements may have used any of our builds. Put on one zero, their energies agreed within 0.13 meV per atom in nine of ten, but about one magnetic run in fifty ended in another state."}, "notes": ["A learned potential took the relaxation's first steps, and DFT finished it. No distortion of lower symmetry was looked for, except any that an order of spins or orbitals brings, so the crystal may be unstable against one.", "The hull is built from a list of measured and predicted phases of these elements, in the same method. Most of those were relaxed by a learned potential and then loosely by DFT, which in a few left the potential's cell as it was.", "In our tests the cohesive energies of 22 transition metals missed by 0.4 eV per atom on average, and a compound carries its elements' errors in proportion.", "The states at the Fermi level are averaged over about 0.1 eV.", "The formation energy is relative to ferromagnetic bcc Fe, ferromagnetic fcc Ni and diamond Ge.", "The relaxed crystal is itself among the listed phases, one from the Materials Project.", "r²SCAN puts the magnetic metals Cr, Fe and Co too low in energy beside many of their compounds, so one that has been made can seem unstable, most of all where that element is among its competing phases. In our tests, the formation energies of CoSb, Co₂P, Zr₂Co, HfCo₂, FeGe, FeSi and Cr₃Si lay about 0.1 to 0.2 eV per atom above measured ones, but those of Pt's alloys with Cr or Fe (CrPt₃, FePt, FePt₃ and Fe₃Pt) lay about as far below.", "r²SCAN can give a metal moments that are too large, or that the real one lacks, and can choose the wrong order."], "caution": "Some of these results are doubtful; see the notes after them.", "structure": {"cell": {"a": 4.069, "c": 5.074}, "sites": [["Fe", "2a", 0, 0, 0], ["Ni", "2c", "1/3", "2/3", 0.25], ["Ge", "2d", "1/3", "2/3", 0.75]], "relaxed_in": "r²SCAN", "before_relaxation": {"source": "a calculated one from the Open Quantum Materials Database", "space_group": "P6_3/mmc", "cell": {"a": 4.068, "c": 5.098}, "sites": [["Fe", "2a", 0, 0, 0], ["Ni", "2c", "1/3", "2/3", 0.25], ["Ge", "2d", "1/3", "2/3", 0.75]]}}, "values": {"formation_energy_eV_per_atom": -0.134, "energy_above_hull_meV_per_atom": 52, "cohesive_energy_eV_per_atom": 4.53, "band_gap_eV": 0.0, "states_at_fermi_level_per_eV_per_atom": 0.47, "unenhanced_sommerfeld_coefficient_mJ_per_K2_per_mol_of_atoms": 1.1, "density_g_per_cm3": 8.54, "volume_Å3_per_atom": 12.13, "magnetic_order": "antiferromagnetic", "kind_of_order_is_decided_in_this_method": true, "net_moment_μB_per_formula_unit": 0.0, "dimensions_of_bonding": 3, "is_polar": false, "nearest_neighbours_Å": {"Ni–Ge": 2.35, "Fe–Fe": 2.54}, "neighbours": {"Fe": "2 Fe at 2.54 Å, 6 Ni at 2.67 Å and 6 Ge at 2.67 Å", "Ni": "5 Ge (3 at 2.35 and 2 at 2.54 Å) and 6 Fe at 2.67 Å", "Ge": "5 Ni (3 at 2.35 and 2 at 2.54 Å) and 6 Fe at 2.67 Å"}, "shortest_distances_of_other_pairs_Å": {"Ni–Ni": 3.46, "Ge–Ge": 3.46}, "lowest_mixture_of_other_formulas": [{"formula": "NiGe", "space_group": "Pnma", "share_of_atoms": 0.444, "formation_energy_eV_per_atom": -0.263, "structure_is_from": "the Materials Project"}, {"formula": "Fe9Ge", "space_group": "C2/m", "share_of_atoms": 0.37, "formation_energy_eV_per_atom": -0.05, "structure_is_by_analogy": true}, {"formula": "Ni3Ge2", "space_group": "Pnma", "share_of_atoms": 0.185, "formation_energy_eV_per_atom": -0.271, "structure_is_by_analogy": true}], "energy_above_that_mixture_meV_per_atom": 52}, "notes_on_the_results": {"notes": ["Another structure of this formula, one built by analogy with a form of MnNiGe, in space group Pnma, lies 22 meV per atom above the crystal.", "In its magnetic order, a distortion strains the crystal by up to 2.1% and shifts atoms by up to 0.03 Å, which is averaged out in the structure that is given."]}, "run_times": {"relaxation_and_ground_state": ["The learned potential PET-OMat, first guess at the structure, which DFT may not use (6 atoms): 10 s on 4 vCPUs (AMD EPYC).", "r²SCAN single point, 6 runs (spin-polarised): from 14 s (6 atoms, 180 k-points) to 84 s (12 atoms, 400 k-points, light settings) on 4 vCPUs (AMD EPYC), summing to 3.8 min.", "r²SCAN relaxation (6 atoms, 648 k-points, spin-polarised, 5 steps): 83 s on 4 vCPUs (AMD EPYC).", "r²SCAN relaxation (6 atoms, 1,440 k-points, spin-polarised, 4 steps): 43 s on 16 vCPUs (AMD EPYC).", "r²SCAN single point, 2 runs (6 atoms, 800 k-points, light settings): 7 s and 12 s (spin-polarised) on 4 vCPUs (AMD EPYC).", "r²SCAN single point, 10 runs (spin-polarised): from 9 s (12 atoms, 400 k-points, light settings) to 62 s (24 atoms, 288 k-points, light settings) on 16 vCPUs (AMD EPYC), summing to 4.8 min.", "r²SCAN relaxation, 6 runs (spin-polarised): from 8 s (6 atoms, 648 k-points, 7 steps) to 81 s (24 atoms, 360 k-points, 5 steps) on 16 vCPUs, summing to 4.1 min.", "r²SCAN single point with band energies (24 atoms, 360 k-points, bands at 158 k-points, spin-polarised): 96 s on 16 vCPUs (AMD EPYC).", "Together these used 3.4 vCPU-hours."]}}